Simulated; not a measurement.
{"formula": "YMgO(BO3)", "space_group": "Pnma", "property": "band gap", "method": {"name": "HSE06, without phonons or spin–orbit coupling, but for the values that name the coupling", "program": "dft"}, "values": {"band_gap_eV": 6.13, "gap_type": "direct", "valence_top_at": "Γ", "conduction_bottom_at": "Γ", "least_direct_gap_eV": 6.13, "band_gap_with_spin_orbit_eV": 6.13}, "structure": {"cell": {"a": 9.782, "b": 3.459, "c": 9.491}, "sites": [["Mg", "4c", 0.0884, 0.25, 0.1953], ["Y", "4c", 0.1203, 0.25, 0.5925], ["B", "4c", 0.1764, 0.25, 0.8821], ["O", "4c", 0.0104, 0.25, 0.386], ["O", "4c", 0.0404, 0.25, 0.8436], ["O", "4c", 0.2169, 0.25, 0.0224], ["O", "4c", 0.2732, 0.25, 0.7745]], "relaxed_in": "r²SCAN", "starting_structure": "a guess, made by putting other elements into a known structure and scaling its cell"}, "ground_state": {"method": "r²SCAN", "program": "dft", "energy_above_hull_meV_per_atom": 60, "band_gap_eV": 5.03, "magnetic_order": "none"}, "notes_on_the_results": {"notes": ["Spin–orbit coupling doesn't change the gap in r²SCAN on this structure, and so is taken not to change HSE06's."], "on_the_method": {"known_error": "In our tests on 19 crystals other than halides to which it gave over 6 eV, HSE06 missed the measured gap, mostly an edge of absorption, by 0.65 eV on average, and was usually too narrow."}}, "run_times": {"this_property": ["HSE06 single point with band energies (28 atoms, 24 k-points, bands at 4 k-points): 37 s on 16 vCPUs (AMD EPYC).", "r²SCAN+SOC single point with band energies (28 atoms, 32 k-points, with a search for the band edges over many further k-points): 27 s on 16 vCPUs (AMD EPYC).", "Together these used 17 vCPU-minutes.", "Of these, the runs added for a study of the band edges with spin–orbit coupling (methods run: r²SCAN+SOC) used 7.2 vCPU-minutes.", "A calculation may also rest on runs that weren't added for it."]}}